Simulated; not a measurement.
{"formula": "ZnVO3F", "space_group": "P2_1/m", "property": "lattice thermal conductivity", "of": {"temperature_K": 600}, "method": {"name": "the phonons' Boltzmann equation with three-phonon, four-phonon and isotope scattering, and wave-like tunnelling between branches, on forces from r²SCAN", "program": "The DFT code, phono3py 4.13 and FourPhonon 1.3, with our own scripts for the force constants", "known_error": "In our tests near 300 K, some in PBEsol, crystals that were too anharmonic for this method or had imaginary modes came out at 0.3 to 4 times the measured value."}, "notes": ["The crystal is taken as perfectly ordered, and any mixing of its elements on one kind of site, as in a solid solution, would usually lower the conductivity, and greatly if their masses differ widely.", "Wavevectors q are in the reciprocal axes of the conventional cell.", "The remaining notes are on the crystal's structure and ground state.", "In our tests on thirteen oxides of pentavalent V, the gap in r²SCAN was from 13% narrower than the measured one to 30% wider, and more often wider."], "caution": "Some of these results are doubtful; see the notes after them.", "values": {"conductivity_W_per_m_K": null}, "structure": {"cell": {"a": 6.295, "b": 3.408, "c": 6.534, "beta": 111.3}, "sites": [["Zn", "2e", 0.1566, 0.25, 0.2056], ["V", "2e", 0.3214, 0.25, 0.7804], ["O", "2e", 0.0958, 0.25, 0.8798], ["O", "2e", 0.1893, 0.25, 0.5165], ["O", "2e", 0.5835, 0.25, 0.147], ["F", "2e", 0.6437, 0.25, 0.7385]], "relaxed_in": "r²SCAN", "starting_structure": "a calculated one from the Open Quantum Materials Database"}, "ground_state": {"method": "r²SCAN", "program": "dft", "energy_above_hull_meV_per_atom": 16, "magnetic_order": "none"}, "notes_on_the_results": {"notes": ["The conductivity isn't settled, since at 600 K the calculated widths of its phonons are on average 16.9% of their frequencies, counting none as over 100%, and we trust this perturbation theory only up to 8%. The fitted force constants give no imaginary phonon.", "The solution itself came to 1.78 W/(m K), as a mean over directions. That and the figures below may be far off, and count as no values. In our tests, crystals that were too anharmonic mostly came out at 0.4 to 0.9 times their measured conductivities, but CuI at 4 times. The force constants were fitted to the forces in 118 randomly displaced supercells, with Born charges found by perturbation theory with r²SCAN.", "By direction, the solution came to 1.45 W/(m K) along a, 2.28 along b and 1.76 along c, and its principal values are 1.27, 1.79 and 2.28. The lowest lies 15° from the normal to b and c.", "The heat capacity is 3.51 MJ/(m³ K). In displacements as large as classical thermal motion's, the cubic forces are 21% of the harmonic ones. The strongest bonds set that figure, which says little of a loosely held atom. Over all the modes, most of which carry little heat, the phonons' widths are on average 16.9% of their frequencies. Four-phonon collisions make 30% of the scattering of those that carry the heat.", "Half of the heat is carried by phonons below 222 cm⁻¹, and nine tenths below 784, in a spectrum that reaches 1059 and whose widest gap runs from 879 to 969. Half is carried by free paths of over 0.61 nm, in modes that hold 5.8% of the heat capacity. Half is carried by phonons that are faster than 2.9 km/s, and half by those that live longer than 0.18 ps. These medians follow whichever modes still carry the heat, so more scattering can raise them.", "By frequency, in steps of 100 cm⁻¹ from zero, the shares of the heat are 32, 17, 9, 10, 7, 4, 5, 9 and 3%, with 5% above 900. By branch, counted from the lowest at each wavevector, the first 6 carry 10, 14, 8, 3, 2 and 2%, and the other 30 together 61%.", "These are the 8 modes with the largest shares of the heat on this mesh of 735 wavevectors, each with its number of equivalent wavevectors, its frequency, speed and lifetime, and their joint share: branch 2 at q = (0, 0, 1/7), ×2, 26 cm⁻¹, 3.1 km/s, 13 ps, 2.5%; branch 1 at q = (0, 0, 1/7), ×2, 20 cm⁻¹, 3.5 km/s, 9.0 ps, 2.2%; branch 2 at q = (0, 1/15, 0), ×2, 22 cm⁻¹, 3.3 km/s, 8.6 ps, 1.6%; branch 3 at q = (1/7, 0, −1/7), ×2, 58 cm⁻¹, 6.6 km/s, 1.7 ps, 1.6%; branch 3 at q = (0, 0, 1/7), ×2, 51 cm⁻¹, 6.7 km/s, 1.6 ps, 1.5%; branch 2 at q = (1/7, 0, 0), ×2, 21 cm⁻¹, 2.7 km/s, 7.5 ps, 1.2%; branch 1 at q = (1/7, 1/15, 0), ×4, 27 cm⁻¹, 3.2 km/s, 2.8 ps, 1.0%; branch 34 at q = (1/7, 1/15, 0), ×4, 784 cm⁻¹, 20 km/s, 0.12 ps, 0.9%. The modes nearest Γ also stand for the longer waves that the mesh misses, so their shares, and those of the lowest frequencies, depend on the mesh. The four-phonon rates are sampled at random, so the lifetime and share of a mode that is scattered mostly that way can be far off.", "It would be 25% higher without four-phonon scattering, the same with one isotope of each element, and the same by relaxation times. Tunnelling between modes gives 56% of it, or 1.00 W/(m K), which is left out of the shares of the heat above. Our own correction for the longest sound waves, which phono3py's mesh samples poorly, gives 3% of the conductivity. In grains of 100 nm, whose walls scatter every phonon, it is 1.75 W/(m K), or 98% as much. That includes 1.00 W/(m K) of tunnelling, which was calculated again with the walls' scattering added to the modes' widths. Of the heat in those grains, tunnelling aside, half is carried below 241 cm⁻¹ and nine tenths below 784, and the lowest three branches carry 29%. With tunnelling, the conductivity within such a grain is 1.42 W/(m K) along a, 2.25 along b and 1.72 along c. Tunnelling isn't calculated again for the mean values without four-phonon scattering and with one isotope of each element, but is held at 1.00 W/(m K).", "By the fitted force constants, the lowest optical mode at Γ is 94 cm⁻¹, moving the atoms mostly along b, with 91% of its kinetic energy on Zn; and the lowest mode of the waves that double the cell, at q = (1/2, 0, 0), is 53 cm⁻¹, moving the atoms mostly along b, with 47% of its kinetic energy on Zn, 21% on V, 18% on O and 14% on F. A mode can be low because its atoms are heavy, so these shares needn't show which atom is held most loosely.", "At 600 K its phonons are strongly damped. Heat then also shifts their frequencies, which is left out, and can change the value by a third or more.", "A separate calculation of its harmonic spectrum, by frozen waves, found no imaginary mode at its own wavevectors.", "The remaining notes are on the crystal's structure and ground state.", "The crystal's relaxation began in space group P-1 with 12 atoms in the primitive cell, and ended within 0.03 Å of the higher symmetry of space group P2_1/m."]}, "run_times": {"this_property": ["Drawing of randomly displaced supercells: 2 s on 4 vCPUs (Intel Xeon).", "r²SCAN single point, 86 runs: from 9 s (36 atoms, 2×2×2 k-mesh) to 20 s (48 atoms, 8 k-points) on 4 vCPUs (AMD EPYC), summing to 21 min.", "r²SCAN single point, 36 runs (60 atoms): from 7 s to 13 s (both of those: 2×2×2 k-mesh) on 16 vCPUs (AMD EPYC), summing to 6.1 min.", "r²SCAN DFPT permittivity and Born charges with their ground state (12 atoms, 112 k-points, further k-points of its own for the field's response): 33 s on 16 vCPUs (AMD EPYC).", "phono3py and FourPhonon, phonon Boltzmann transport with three-phonon scattering and randomly sampled four-phonon processes, after a fit of force constants to given forces (12 atoms, 735 three-phonon q-points): 5.9 min on 16 vCPUs (AMD EPYC).", "Together these used 4.7 vCPU-hours."]}}